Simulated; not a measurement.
{"formula": "Lu0.5Dy1.5O3", "space_group": "Ia-3", "property": "random alloy", "of": {"alloy": "(Lu1-xDyx)2O3", "x": 0.75}, "method": {"name": "r²SCAN on a special quasirandom cell of 120 atoms, at 0 K and without the entropy of mixing; the gap is HSE06's without spin–orbit coupling, self-consistent on one k-point, plus what a dense mesh adds in the end members, and with degenerate band edges averaged", "program": "Our DFT code, and icet 4.0 for the arrangement", "known_error": "In our tests on crystals other than halides to which it gave 4 to 6 eV, HSE06 missed 14 measured band gaps by 0.4 eV on average, nearly always too narrow, and 28 edges of absorption by as much, either way; in 15 alloys, mostly of tetrahedral semiconductors, its bowing was 0.2 eV off on average."}, "notes": ["Those differ slightly, which adds to the error of any difference between the runs, and can by itself fail a check.", "Real 4f levels can lie within the gap, and absorb light below it.", "The distances are means over each shared site's 6 nearest atoms.", "Lu is spread evenly over 2 kinds of site, though real atoms may prefer one.", "The formation energy is relative to hcp Lu (ferromagnetic in r²SCAN, unlike the real metal; the moments lower it by about 25 meV per atom), hcp Dy and O₂ molecules.", "Our list of phases has no other structure of this formula, so none was compared.", "Dy is calculated as trivalent, with its 4f electrons held in the core, so their moment and levels are left out. Its PAW file is pslibrary's, regenerated with an added f projector that was set by agreement with VASP.", "Holding 4f in the core leaves false steps in formation energy from one lanthanide to the next. In our tests against measurement, and relative to La₂O₃, the sesquioxides in plain r²SCAN are bound too weakly by 0.4 eV for each Pr, 0.25 for Nd and 0.1 for Sm, and too strongly by up to 0.1 for Tb to Er and 0.2 for Tm. Gd's and Lu's, with 4f in the valence, are 0.15 and 0.2 too weak on that scale. The steps are smaller in alloys. A frozen 4f shell overstates the lanthanides' contraction. In our r²SCAN tests against measured cells, insulators' volumes were typically 2% too large with Pr or Nd and 1 to 2% too small with Dy to Tm, against 0.5% too large with Y, La or Lu."], "structure": {"cell": {"a": 10.538}, "sites": [[{"Lu": 0.25, "Dy": 0.75}, "8a", 0, 0, 0], [{"Lu": 0.25, "Dy": 0.75}, "24d", 0.2826, 0, 0.25], ["O", "48e", 0.0984, 0.1412, 0.6296]], "relaxed_in": "r²SCAN", "starting_structure": "one between the relaxed Lu2O3 and Dy2O3, both begun in the structure of Lu2O3, which is a calculated one from the Materials Project"}, "values": {"band_gap_eV": 5.43, "band_gap_with_spin_orbit_eV": null, "gap_type": "direct", "valence_top_at": "Γ", "conduction_bottom_at": "Γ", "bowing_at_this_x_eV": 0.19, "end_members_gaps_in_this_structure_eV": {"Lu2O3": 5.36, "Dy2O3": 5.48}, "mixing_energy_meV_per_atom": 2.0, "interaction_parameter_eV_per_shared_site": 0.027, "formation_energy_eV_per_atom": -3.896, "density_g_per_cm3": 8.61, "volume_Å3_per_atom": 14.63, "volume_above_vegards_law_percent": 0.0, "mean_nearest_neighbour_distances_Å": {"Lu–O": 2.24, "Dy–O": 2.28}}, "ground_state": {"method": "r²SCAN", "program": "our DFT code", "energy_above_hull_meV_per_atom": 2}, "notes_on_the_results": {"notes": ["The gap with spin–orbit coupling isn't given, since our DFT code can't add it with the PAW data that hold the 4f electrons of Dy in the core.", "Holding 4f in the core leaves false steps in volume: in our tests it was about 2% too large with Pr or Nd and 1 to 2% too small with Dy to Tm, against about 0.5% too large with La, Y or Lu. So the end members' difference in size, and the mixing energy that comes from it, can be far off where that difference is small.", "The structure is the supercell's average, in Lu2O3's symmetry, and the atoms lie up to 0.06 Å from its sites. A learned potential took the relaxation's first steps, and DFT finished it."]}, "run_times": {"this_property": ["The learned potential PET-MAD, first guess at the structure, which DFT may not use (40 atoms): 12 s on 4 vCPUs (Intel Xeon).", "Our DFT code, r²SCAN single point, 3 runs (40 atoms): from 19 s (24 k-points) to 81 s (3×3×3 k-mesh, spin-polarised) on 4 vCPUs, summing to 2.1 min.", "Our DFT code, r²SCAN single point, 3 runs (40 atoms): from 9 s (5×5×5 k-mesh) to 10 s (3×3×3 k-mesh, spin-polarised) on 16 vCPUs (AMD EPYC), summing to 28 s.", "Our DFT code, r²SCAN relaxation, 3 runs: from 8 s (40 atoms, 3×3×3 k-mesh, 5 steps) to 1.8 min (120 atoms, 2×2×2 k-mesh, 4 steps) on 16 vCPUs (AMD EPYC), summing to 2.0 min.", "Our DFT code, r²SCAN single point with band energies, 4 runs: from 9 s (40 atoms, 3×3×3 k-mesh, bands at 12 k-points) to 40 s (120 atoms, 1 k-point, bands at 4 k-points) on 16 vCPUs (AMD EPYC), summing to 77 s.", "Our DFT code, r²SCAN single point with band energies (40 atoms, 3×3×3 k-mesh, bands at 2 k-points): 39 s on 4 vCPUs (Intel Xeon).", "The learned potential PET-OMat, first guess at the structure, which DFT may not use (40 atoms): 12 s on 4 vCPUs (AMD EPYC).", "The learned potential PET-OMat, relaxations of the shaken end members, with the choice of their supercell (120 atoms): 54 s on 4 vCPUs (AMD EPYC).", "Our DFT code, HSE06 single point with band energies (40 atoms, 3×3×3 k-mesh, bands at 2 k-points): 69 s on 32 vCPUs (AMD EPYC).", "Our DFT code, HSE06 single point with band energies (40 atoms, 3 k-points, bands at 2 k-points): 1.7 min on 16 vCPUs (AMD EPYC).", "Our DFT code, HSE06 single point with band energies, 2 runs (40 atoms, bands at 2 k-points): 2.1 min (2×2×2 k-mesh) and 2.9 min (3 k-points) on 16 vCPUs (AMD EPYC).", "icet and the learned potential PET-OMat, search for a special quasirandom structure, and its relaxation to start DFT from (120 atoms): 56 s on 4 vCPUs (AMD EPYC).", "Our DFT code, HSE06 single point with unfolded bands (120 atoms, 1 k-point, bands at 2 k-points): 38 min on 16 vCPUs (AMD EPYC).", "Together these used 14 vCPU-hours.", "Its runs, timed or not, include those on its pure end members."]}}